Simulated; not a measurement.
{"property": "core-level binding energies and their shifts (XPS)", "surface": "bare Rh(111)", "species": "MeSH (methanethiol), adsorbed whole. Its S is bonded to 2 Rh of the surface.", "structure_from": "r²SCAN+rVV10 in our DFT code relaxed it, after a search with a learned potential. It's the lowest structure found in which the adsorbate stays whole, but the search also met a lower product of a reaction. In that functional it lies at -1.67 eV from the clean slab and the free adsorbate.", "series": ["Core levels after adsorption of H2S and the thiols, RSH, on bare Rh(111), changing the group R", "Core levels after adsorption of MeSH on the close-packed faces of bare metals, changing the metal"], "slab": "The slab was cut from the bulk crystal, with 4 atomic layers. The lowest 2 are held at the bulk's places. Here its cell has 64 Rh, C, S and 4 H in all, on 0.99 nm², which makes 1.01 of the added species per nm².", "definition": "A binding energy is the energy that takes one electron out of that atom's core shell, with the other electrons relaxed and the nuclei held, as in the main line of an X-ray photoelectron spectrum (XPS). It counts from the Fermi level. For a shift from a gas, the clean face's work function is added. A shift is this line less the other, so that a positive one is a higher binding energy. Its initial-state part is the change in the depth of the shell's Kohn–Sham level without a hole, and its final-state part is the rest, which is negative where the hole is better screened. Satellites, multiplets and vibrations are left out.", "method": "Plane-wave PAW DFT in VASP 6.6.1, in r²SCAN, RPBE and PBEsol, all on that one structure, with a cutoff of 450 eV, real-space projectors, Gaussian smearing of 0.15 eV, a Γ-centred 3×3 mesh, and the Coulomb kernel cut off across the vacuum. The PAW files are Rh, C, S_GW and H. Each energy is the difference of two self-consistent total energies, with and without the hole (ΔSCF). The hole is spherical and has no spin, and the rest of the core is frozen. The runs have no spin. The electron goes to the Fermi level. Our own classical correction, for a charge and its mirror image with the calculated dipole, takes out the repulsion of the hole's periodic images. Charges are Bader's, from critic2, and count the hole's own. They're only a rough guide to a shift, since a hole makes its atom's basin swell, and the border between two atoms of one element moves easily. So a species' gain of Bader electrons overstates what the hole draws from the slab, most of all where its atom is bonded to the surface. A bond here is a distance within about 0.4 Å of the sum of two covalent radii.", "scale": "The calculation gives only differences, so each functional is made to match one measured line of each element, which no shift depends on: S 2p3/2 at 170.2 eV in H2S gas (as given by Jolly, 1980); C 1s at 290.84 eV in CH4 gas (as given by Wang and Chong, 2025); Rh 3d5/2 at 307.2 eV from the Fermi level in rhodium (as given by the X-Ray Data Booklet).", "known_errors": "Our lab check was on faces of metals, clean and with atoms or small molecules. r²SCAN missed 19 measured shifts of the substrate's own top atoms by 0.07 eV on average, or 20% of their mean size (RPBE by 0.06 eV and PBEsol by 0.06 eV), and by 0.1 at most, and had the right sign in 15 of the 15 of 0.2 eV or more. It missed 34 binding energies by 0.20 eV on average, or 0.05% (RPBE by 0.26 eV and PBEsol by 0.27 eV), and by 0.7 at most. In a change of those from one species or surface to another it missed by 0.29 eV, or 23% of the changes' mean size. That met our own marks. It had no case like this one, with such a species on this sort of substrate, so these values' errors may be larger. On the molecules by which we chose the PAW files, r²SCAN's shifts differed on average from those of all-electron PySCF, whose whole core relaxes, by 0.29 eV for S (6%; 6 molecules; 0.05 eV in the final-state part alone) and 0.05 eV for C (1%; 10 molecules; 0.03 eV in the final-state part alone). No all-electron calculation has tested the frozen core of Rh. In tests on Al, Cu or Ru, a line moved by 0.02 eV on average and 0.07 at most with the holes twice as far apart, at the same coverage (6 holes, in PBEsol); by 0.01 eV on average and 0.02 at most with a finer k-mesh (6 holes, in PBEsol); by 0.04 eV on average and 0.14 at most with a cutoff of 600 eV and exact projectors (6 holes, in r²SCAN). At the top of a tall species the holes' distance moved one by 0.11 eV. No thicker slab of a metal was tested. No shift of a surface species from a free molecule was checked against measurements, and such a one also has the error of the face's vacuum level. The lines are for this coverage, and include the field of the species in the other cells. In three PBEsol tests outside metals, a quarter of the coverage moved a line by 0.14 to 0.37 eV, or 14 to 27% of the species' change to the vacuum level. A line also depends on its structure: bonds 0.02 Å shorter moved one molecule's Hf 4f by 0.22 eV.", "substrate": {"about": "Its own lines are of a hole in a supercell of 64 atoms of the bulk crystal, at the slab's calculated lattice. The scales' crystals have lattices of their own, so even a pure metal's line can differ a little from the one that sets its scale.", "binding_energy_eV": {"Rh 3d5/2": {"r²SCAN": 307.22, "RPBE": 307.22, "PBEsol": 307.22}}, "clean_face's_work_function_eV": {"r²SCAN": 5.14, "RPBE": 4.97, "PBEsol": 5.29}, "work_function_with_the_species_in_r²SCAN_eV": 4.05}, "lines": [{"line": "S 2p3/2", "atom": "S1", "which_is": "S in MeSH, bonded to H and C, and to 2 Rh of the surface", "atoms_like_it_with_itself": 1, "bond_lengths_ang": {"H": [1.36], "C": [1.82], "surface Rh": [2.24, 2.24]}, "height_over_the_clean_face's_outermost_heavy_atom_ang": 1.9, "binding_energy_eV": {"r²SCAN": 164.17, "RPBE": 164.13, "PBEsol": 164.11}, "shifts": [{"from": "free MeSH's S bonded to H and C", "eV": {"r²SCAN": -0.15, "RPBE": -0.36, "PBEsol": -0.1}, "initial-state_part_in_r²SCAN_eV": 3.51, "final-state_part_in_r²SCAN_eV": -3.66}], "in_r²SCAN": {"bader_charge_without_and_with_the_hole_e": [0.07, -0.17], "species'_gain_of_bader_electrons_with_the_hole": 0.84, "correction_for_the_hole's_images_already_included_eV": 0.0}}, {"line": "C 1s", "atom": "C2", "which_is": "C in MeSH, bonded to 3 H and S", "atoms_like_it_with_itself": 1, "bond_lengths_ang": {"H": [1.09, 1.09, 1.09], "S": [1.82]}, "height_over_the_clean_face's_outermost_heavy_atom_ang": 3.2, "binding_energy_eV": {"r²SCAN": 284.99, "RPBE": 284.95, "PBEsol": 284.89}, "shifts": [{"from": "free MeSH's C bonded to 3 H and S", "eV": {"r²SCAN": -1.47, "RPBE": -1.62, "PBEsol": -1.43}, "initial-state_part_in_r²SCAN_eV": 1.5, "final-state_part_in_r²SCAN_eV": -2.97}], "in_r²SCAN": {"bader_charge_without_and_with_the_hole_e": [-0.18, -1.14], "species'_gain_of_bader_electrons_with_the_hole": 0.67, "correction_for_the_hole's_images_already_included_eV": -0.05}}, {"line": "Rh 3d5/2", "atom": "Rh3", "which_is": "surface Rh bonded to 9 Rh, and to S of the species", "atoms_like_it_with_itself": 2, "bond_lengths_ang": {"Rh": "2.65 to 2.76", "species S": [2.24]}, "height_over_the_clean_face's_outermost_heavy_atom_ang": 0.1, "binding_energy_eV": {"r²SCAN": 307.11, "RPBE": 307.09, "PBEsol": 307.08}, "shifts": [{"from": "the substrate's own line", "eV": {"r²SCAN": -0.11, "RPBE": -0.13, "PBEsol": -0.14}, "initial-state_part_in_r²SCAN_eV": -0.25, "final-state_part_in_r²SCAN_eV": 0.14}], "in_r²SCAN": {"bader_charge_without_and_with_the_hole_e": [-0.01, -0.11], "correction_for_the_hole's_images_already_included_eV": 0.0}}], "agreement_of_the_functionals": {"shifts_whose_sign_they_agree_on": 3, "shifts_whose_sign_they_disagree_on": 0, "their_mean_span": "0.16 eV, or 28% of the shifts' mean size"}, "clean_face's_top_atoms'_binding_energies_in_r²SCAN_eV": ["Rh bonded to 9 Rh, 0.0 Å deep: 306.79", "Rh bonded to 12 Rh, 2.2 Å deep: 307.41"], "structure": {"about": "In Å, with z along the outward normal. The atoms with lines are numbered, and the rest of the species and the slab's nearest atoms follow.", "cell_ang": [[10.714, 0.0, 0.0], [-5.357, 9.279, 0.0], [0.0, 0.0, 21.0]], "atoms": ["S1 0.00 0.00 0.00", "C2 -0.01 -1.27 1.31", "Rh3 -1.38 0.04 -1.76", "H -0.91 -1.15 1.90", "H -0.01 -2.23 0.80", "H 0.90 -1.16 1.90", "H 0.01 1.08 0.83", "Rh 1.38 0.03 -1.76", "Rh -4.03 0.02 -1.87", "Rh -2.69 2.36 -1.87", "Rh -2.66 0.78 -4.00", "Rh -2.69 -2.31 -1.87", "Rh 0.00 -2.34 -1.89", "Rh 0.00 2.40 -1.88", "Rh -1.33 -1.52 -4.02", "Rh 0.00 0.79 -4.02"]}, "run_times": ["the ground state of a slab in VASP, in PBEsol and then RPBE and then r²SCAN (70 atoms): 5,287 s on 16 vCPUs (AMD EPYC).", "a core hole of a slab in VASP, in PBEsol and then RPBE and then r²SCAN, 3 runs (70 atoms): 1,569 to 2,242 s each on 16 vCPUs (AMD EPYC)."]}